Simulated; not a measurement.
{"material": "amorphous Si₅₄Y₄₀B₆ oxynitride with 35% N", "nominal_atomic_percent": {"B": 2.39, "N": 21.04, "O": 39.07, "Si": 21.54, "Y": 15.96}, "how_its_cells_were_made": "The learned potential PET-MAD-S 1.6 cooled 6 melts of about 101 atoms (starting temperature 4000 to 4500 K) at 110 to 120 K/ps, with its pressure corrected to DFT's, to 45% of their starting temperature, and then to 300 K in a few ps. VASP, in r²SCAN+rVV10 without spin, then relaxed each glass's atoms and volume at 0 K. Springs kept the hot anions from pairing. So fast a quench leaves more disorder than a real glass has, and the composition may really crystallise or unmix.", "caution": "Some of these results are doubtful; see the notes after them.", "cell": "Number 3 of 6. One cell's values scatter about the glass's.", "atoms_in_the_cell": {"B": 2, "N": 20, "O": 39, "Si": 21, "Y": 16}, "structure": {"method": "A learned potential's quench, last relaxed in r²SCAN+rVV10 by our DFT code.", "cubic_cell_side_angstrom": 10.791, "positions_angstrom": {"B": [[6.64, 0.64, 3.22], [8.21, 2.07, 6.51]], "N": [[0.83, 1.95, 2.64], [0.72, 0.66, 6.8], [2.31, 6.36, 3.18], [1.92, 9.48, 8.09], [6.21, 10.41, 4.08], [5.66, 5.38, 6.35], [0.36, 6.92, 8.81], [10.13, 8.5, 0.25], [2.32, 4.02, 1.36], [5.39, 2.23, 5.13], [2.99, 5.13, 7.9], [7.42, 8.58, 2.29], [6.34, 1.27, 9.56], [10.51, 7.56, 3.93], [10.02, 10.49, 8.92], [10.39, 8.7, 6.66], [3.65, 0.09, 9.75], [6.42, 7.53, 10.53], [9.85, 0.37, 1.02], [6.96, 1.78, 2.74]], "O": [[0.51, 3.79, 7.09], [5.09, 3.34, 8.04], [5.84, 9.55, 8.92], [1.1, 6.04, 5.65], [0.81, 1.97, 10.58], [8.38, 5.16, 3.91], [3.85, 8.02, 9.12], [3.77, 6.56, 0.93], [1.82, 9.98, 2.95], [5.97, 7.83, 4.78], [3.28, 1.48, 1.6], [0.23, 4.7, 3.22], [5.1, 5.69, 2.88], [5.04, 3.38, 10.64], [2.23, 2.54, 8.45], [3.12, 0.73, 4.98], [8.2, 8.66, 5.04], [10.07, 10.15, 4.24], [2.04, 8.34, 5.13], [5.31, 5.87, 9.01], [8.82, 7.81, 8.73], [5.02, 10.61, 6.5], [7.46, 0.85, 6.2], [7.23, 4.3, 1.64], [6.4, 7.63, 7.6], [4.16, 8.33, 2.83], [3.19, 3.09, 3.68], [2.91, 2.95, 6.17], [9.66, 3.1, 1.09], [2.22, 8.83, 0.07], [8.64, 1.95, 7.81], [8.43, 3.05, 5.65], [9.18, 6.1, 6.9], [0.64, 6.08, 1.06], [7.3, 3.81, 9.55], [5.6, 10.03, 0.66], [4.15, 7.7, 6.39], [9.02, 5.94, 10.45], [7.93, 9.86, 10.52]], "Si": [[9.96, 7.33, 7.6], [5.34, 10.74, 9.94], [5.62, 7.05, 6.21], [6.92, 8.87, 0.72], [2.11, 3.79, 7.34], [9.88, 7.25, 10.01], [7.03, 8.79, 3.89], [0.33, 10.03, 7.64], [2.35, 2.63, 2.37], [1.43, 5.2, 2.23], [5.96, 2.92, 9.35], [5.96, 0.71, 5.53], [3.88, 6.73, 2.57], [9.62, 10.05, 10.56], [3.76, 2.28, 4.94], [10.72, 1.82, 1.19], [4.71, 4.94, 7.7], [5.55, 7.84, 9.09], [1.28, 7.07, 4.39], [2.85, 9.37, 9.47], [9.82, 8.72, 4.99]], "Y": [[2.98, 2.54, 10.5], [3.38, 10.05, 1.54], [3.96, 9.25, 4.83], [10.72, 2.03, 8.48], [9.25, 5.22, 1.89], [7.65, 5.79, 8.59], [7.69, 2.3, 0.79], [2.16, 7.27, 7.13], [7.79, 10.57, 8.23], [0.92, 0.66, 4.44], [10.72, 9.17, 2.26], [2.98, 0.72, 7.36], [2.13, 6.49, 10.35], [10.0, 4.76, 5.27], [6.59, 4.03, 3.92], [5.69, 5.43, 0.64]]}}, "density": {"method": "The volume that VASP's r²SCAN+rVV10 gave after the learned potential's quench.", "known_error": "It was 4% from the measured density (root mean square) in 45 oxide glasses and dense films.", "g_per_cm3": 3.88}, "thermal_conductivity": {"method": "Calculated by the harmonic theory of Allen and Feldman, in r²SCAN+rVV10 without spin, by our plane-wave PAW DFT code. That relaxed the cell's atoms again at its volume, to 0.003 eV/Å, and found its force constants by perturbation theory, at 500 eV and Γ. They were interpolated to 4×4×4 wavevectors, with the long-ranged forces of the Born charges. A mode's diffusivity sums its couplings to the others by the heat flux, and we gave that sum's delta function a Gaussian's standard deviation of 1.4 meV, which is four spacings of the lower half of the modes. The modes have Bose–Einstein statistics, and the structure is frozen at every temperature. Anharmonicity, the long free paths of sound waves, any electrons' heat and a film's interfaces are left out.", "known_error": "It usually reads low, and it failed its check on films. For about 55 bulk oxide glasses at room temperature, it gave a median 0.8 of the measured value, and 0.65 to 1.1 for eight in ten. About a quarter of those were measured as diffusivities, which we multiplied by our own heat capacities. For 19 oxide and nitride films the median was 0.8 too, but that range was 0.5 to 1.6, and it predicted the changes between one laboratory's films no better than assuming none. In–Zn and In–Ga–Zn oxides read 0.45 to 0.75, and no oxide of Hf or Zr could be checked. Other temperatures are nearly unchecked, and the cold values can be much lower still, as Si₃N₄'s was at 100 K.", "cautions": ["Some of these results are doubtful; see the notes after them."], "at_300_k_w_per_m_k": 0.801, "along_x_y_and_z_at_300_k_w_per_m_k": [0.774, 0.755, 0.874], "by_temperature_w_per_m_k": {"100 K": 0.387, "150 K": 0.542, "200 K": 0.655, "250 K": 0.739, "300 K": 0.801, "400 K": 0.884, "500 K": 0.934, "600 K": 0.965}, "notes_on_the_results": {"cautions": ["In this cell, some interpolated modes away from Γ are imaginary, and are left out."]}}, "dielectric_response": {"method": "Perturbation theory in r²SCAN+rVV10 by our DFT code, on a shifted 2×2×2 mesh, with the ions' part from the harmonic modes at Γ. One soft mode can dominate that part in a cell.", "known_error": "These weren't themselves checked against measurements. In 356 oxide cells both constants were a median 2% above those of a method in VASP, whose static constant erred by about 25% against measured oxides. That one was 1.6 to 1.8 times too high for five of nine films with much La or Zr, and only 0.4 to 0.6 of the four highest measured constants, those of Nb₂O₅, SrTa₂O₆, LaLuO₃ and a bismuth borate.", "electronic_dielectric_constant": 3.6, "static_dielectric_constant": 12.6, "mean_born_charges_e": {"B": 1.87, "N": -2.37, "O": -2.11, "Si": 3.18, "Y": 3.69}}, "notes_on_the_results": {"caution": ["In this cell, as last relaxed in r²SCAN+rVV10 by our DFT code, boron has only two neighbours within 2 Å at 1 of 2 sites. The learned potential's fast quench often leaves such atoms, which a real glass needn't have. In r²SCAN+rVV10, cells with them typically have a harmonic mode at 1,800 to 2,100 cm⁻¹, which cells without them lack."]}, "run_times": ["r²SCAN+rVV10 relaxation, perturbation theory with a field and Allen–Feldman sums in our DFT code (98 atoms): 501 s on 16 vCPUs (AMD EPYC)."]}